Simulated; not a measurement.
{"formula": "Y5Ge4", "space_group": "Cmce", "property": "phonon-limited electrical resistivity", "method": {"name": "Harmonic phonons and their coupling to the electrons by linear response in r²SCAN, without spin–orbit coupling, and then the Boltzmann equation, whose result our own script scales to the converged plasma energy", "program": "dft", "known_error": "In our tests it gave 0.35 to 1.6 times the measured resistivities of 37 compounds, and typically 0.85 times."}, "notes": ["The mesh of phonons stands for a supercell 15 Å wide. The electrons' smearing of 0.4 eV, with which the phonons were calculated, can hide a weak charge-density wave. For the sums over the Fermi surface, the phonons and their coupling were interpolated onto a much denser mesh.", "The resistivity that is given without an axis is the inverse of the conductivity's mean over directions, the mean free path is a mean too, and the plasma energy a root mean square.", "In our tests on 20 superconductors, λ in r²SCAN was typically 1.5 times the value inferred from experiment."], "caution": "The crystal's structure or ground state is in some doubt; see the notes after the results.", "structure": {"cell": {"a": 14.752, "b": 7.704, "c": 7.717}, "sites": [["Y", "4a", 0, 0, 0], ["Y", "16g", 0.139, 0.1712, 0.3335], ["Ge", "8d", 0.203, 0, 0], ["Ge", "8f", 0, 0.1269, 0.6278]], "relaxed_in": "r²SCAN", "starting_structure": "a measured one from the Crystallography Open Database"}, "values": {"resistivity_300K_microohm_cm": 110, "resistivity_by_axis_300K_microohm_cm": {"a": 1100, "b": 76, "c": 74}, "resistivity_rise_300K_percent_per_K": 0.35, "resistivity_77K_microohm_cm": 20, "resistivity_of_8nm_wire_along_best_of_three_axes_300K_microohm_cm": 98, "current_weighted_mean_free_path_300K_nm": 4.3, "drude_lifetime_300K_fs": 9.0, "electronic_thermal_conductivity_by_wiedemann_franz_300K_W_per_m_K": 6.7, "plasma_energy_eV": 2.2, "plasma_energy_by_axis_eV": {"a": 0.67, "b": 2.7, "c": 2.7}, "root_mean_square_fermi_speed_1e6_m_per_s": 0.34, "states_of_both_spins_at_fermi_level_per_eV_per_atom": 0.4, "electron_phonon_coupling_lambda": 0.52, "transport_electron_phonon_coupling": 0.5, "phonon_energy_below_which_half_of_the_transport_coupling_lies_meV": 14, "phonon_energy_below_which_half_of_the_resistivity_at_77K_lies_meV": 12}, "ground_state": {"method": "r²SCAN", "program": "dft", "energy_above_hull_meV_per_atom": 10, "magnetic_order": "none"}, "notes_on_the_results": {"notes": ["In μΩ cm, the resistivity is 1207 times the transport coupling, λ_tr, over the square of the plasma energy in eV, times 0.97 for how fully 300 K excites the phonons, and times 0.92 for the rest: the current favours the states that scatter least, and the bands change within kT of the Fermi level. The rise with temperature and the value at 77 K are by Ziman's formula, which at 77 K lay 10 to 80% above the full Boltzmann equation in our tests.", "The wire is a square one along c, the best of three directions at right angles, whose walls scatter every electron diffusely. Wires in other directions may differ: in our two tests on cubic metals, they gave up to 7% more in NiAl, and about twice as much in ReO₃.", "The mean free path isn't scaled to the converged plasma energy, and its convergence with the mesh for the Fermi surface wasn't checked. With an eighth of the points on the mesh for the Fermi surface, the resistivity comes out within 1%, and the wire's differs by 2%. The full mesh's density of states is within 3% of the converged one. There were 2 runs, in which the phonons' mesh, the k-points and the Fermi surface's mesh stood for supercells of the following widths. At 14, 27 and 82 Å, the softest phonons depended much on their interpolation, and λ was 0.52. The run at 15, 31 and 92 Å gave this result. At q = (0.5, 0.5, 0.5) and q = (1, 0, 0.5) in the reciprocal axes of the cell that is given, where a distortion would double the primitive cell, the phonons are merely interpolated, so an instability there could be missed.", "The remaining notes are on the crystal's structure and ground state.", "The crystal's relaxation moved far from the starting structure.", "The crystal's relaxation began in space group Pnma with 36 atoms in the primitive cell, and ended within 0.03 Å of the higher symmetry of space group Cmce."]}, "run_times": {"this_property": ["r²SCAN single point (18 atoms, 3×3×3 k-mesh): 10 s on 4 vCPUs (AMD EPYC).", "r²SCAN single point (18 atoms, 200 k-points): 19 s on 16 vCPUs (AMD EPYC).", "r²SCAN relaxation (18 atoms, 90 k-points, 2 steps): 12 s on 16 vCPUs (Intel Xeon).", "r²SCAN DFPT electron–phonon coupling with its ground state, Boltzmann resistivity and Eliashberg equations, 2 runs (18 atoms): 46 min (48 k-points, 6-point q-mesh, 1,296-point fine k- and q-mesh) and 55 min (64 k-points, 8-point q-mesh, 1,728-point fine k- and q-mesh) on 60 vCPUs (Intel Xeon).", "Together these used 102 vCPU-hours."]}}